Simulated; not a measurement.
{"series": "recombinative desorption, as the site's atoms change (reaction: I* + H* → HI(g); crystal: Ge; face: (001)-2×1; cover of the other sites: H; site: facing atoms of two dimer rows)", "what_changes": "the site's atoms", "about": "These values are gathered from the members' own records, and the series may have further members that aren't given here. A pair of members is compared in the methods that have both. The methods disagree on it if two put it in opposite orders, each by more than any stated margin, and it's otherwise too close to tell if one is within that margin. Signs are counted likewise. A percentage is null where the mean size is within the margin. Agreement between methods doesn't show that they're right.", "quantities": [{"quantity": "the largest rise on the whole way from the reactants to the products, any desorption included, in eV", "methods_and_checks": ["Plane-wave PAW DFT on slabs in the DFT code, with no zero-point terms. A learned potential proposed the structures, r²SCAN+rVV10 converged them, and any other method is a single point on those. This sort of step missed our check against measurements. Against 6 measured barriers to the desorption of H₂ from Si, Ge and diamond, and of HCl and HBr from Ge, with zero-point terms added and the lowest of our mechanisms for each, r²SCAN+rVV10 was off by 0.33 eV on average (15% of their mean size), and too high in 4. On the same structures the error was 0.34 eV (15%) in HSE06-D3(BJ), 0.43 eV (19%) in rev-vdW-DF2, 0.49 eV (21%) in RPBE. Of 8 differences over 0.3 eV between those cases, r²SCAN+rVV10 had the right sign in 8, and was off by 0.63 eV (39%) on average. Most of the references rest on desorption peaks with an assumed prefactor, and are uncertain by about 15%. The largest misses, on diamond, are each for one mechanism. RPBE has no dispersion term, so can put a state that dispersion binds, as it does a large adsorbed molecule, far too high. The methods' agreement is therefore also counted without it."], "members": [{"member": "at facing atoms of two dimer rows (Ge–I and Ge–H)", "note": "No saddle was found.", "r²SCAN+rVV10": 2.71, "HSE06-D3(BJ)": 2.85, "rev-vdW-DF2": 2.5, "RPBE": 2.13}, {"member": "at facing atoms of two dimer rows (Ge–I and Sn–H)", "note": "No saddle was found. Its own record lists a doubt.", "r²SCAN+rVV10": 2.38, "HSE06-D3(BJ)": 2.53, "rev-vdW-DF2": 2.18, "RPBE": 1.87}], "agreement": {"margin": 0.03, "all methods but RPBE": {"on_each_member's_sign": {"agree": 2, "disagree": 0}, "on_each_pair's_order": {"agree": 1, "disagree": 0}}, "all methods": {"on_each_member's_sign": {"agree": 2, "disagree": 0}, "on_each_pair's_order": {"agree": 1, "disagree": 0}}, "HSE06-D3(BJ) against r²SCAN+rVV10": {"on_each_member's_sign": {"agree": 2, "disagree": 0}, "on_each_pair's_order": {"agree": 1, "disagree": 0}, "mean_difference": 0.145, "mean_absolute_difference_as_percent_of_the_mean_size": 5.7, "mean_absolute_difference_in_changes_between_members_as_percent_of_their_mean_size": 3.0}, "rev-vdW-DF2 against r²SCAN+rVV10": {"on_each_member's_sign": {"agree": 2, "disagree": 0}, "on_each_pair's_order": {"agree": 1, "disagree": 0}, "mean_difference": -0.205, "mean_absolute_difference_as_percent_of_the_mean_size": 8.1, "mean_absolute_difference_in_changes_between_members_as_percent_of_their_mean_size": 3.0}, "RPBE against r²SCAN+rVV10": {"on_each_member's_sign": {"agree": 2, "disagree": 0}, "on_each_pair's_order": {"agree": 1, "disagree": 0}, "mean_difference": -0.545, "mean_absolute_difference_as_percent_of_the_mean_size": 21.4, "mean_absolute_difference_in_changes_between_members_as_percent_of_their_mean_size": 21.2}}}, {"quantity": "the reaction energy, in eV", "methods_and_checks": ["Plane-wave PAW DFT on slabs in the DFT code, with no zero-point terms. A learned potential proposed the structures, r²SCAN+rVV10 converged them, and any other method is a single point on those. This sort of step missed our check against measurements. Against 6 measured barriers to the desorption of H₂ from Si, Ge and diamond, and of HCl and HBr from Ge, with zero-point terms added and the lowest of our mechanisms for each, r²SCAN+rVV10 was off by 0.33 eV on average (15% of their mean size), and too high in 4. On the same structures the error was 0.34 eV (15%) in HSE06-D3(BJ), 0.43 eV (19%) in rev-vdW-DF2, 0.49 eV (21%) in RPBE. Of 8 differences over 0.3 eV between those cases, r²SCAN+rVV10 had the right sign in 8, and was off by 0.63 eV (39%) on average. Most of the references rest on desorption peaks with an assumed prefactor, and are uncertain by about 15%. The largest misses, on diamond, are each for one mechanism. RPBE has no dispersion term, so can put a state that dispersion binds, as it does a large adsorbed molecule, far too high. The methods' agreement is therefore also counted without it."], "members": [{"member": "at facing atoms of two dimer rows (Ge–I and Ge–H)", "r²SCAN+rVV10": 2.71, "HSE06-D3(BJ)": 2.85, "rev-vdW-DF2": 2.5, "RPBE": 2.13}, {"member": "at facing atoms of two dimer rows (Ge–I and Sn–H)", "note": "Its own record lists a doubt.", "r²SCAN+rVV10": 2.38, "HSE06-D3(BJ)": 2.53, "rev-vdW-DF2": 2.18, "RPBE": 1.8}], "agreement": {"margin": 0.03, "all methods but RPBE": {"on_each_member's_sign": {"agree": 2, "disagree": 0}, "on_each_pair's_order": {"agree": 1, "disagree": 0}}, "all methods": {"on_each_member's_sign": {"agree": 2, "disagree": 0}, "on_each_pair's_order": {"agree": 1, "disagree": 0}}, "HSE06-D3(BJ) against r²SCAN+rVV10": {"on_each_member's_sign": {"agree": 2, "disagree": 0}, "on_each_pair's_order": {"agree": 1, "disagree": 0}, "mean_difference": 0.145, "mean_absolute_difference_as_percent_of_the_mean_size": 5.7, "mean_absolute_difference_in_changes_between_members_as_percent_of_their_mean_size": 3.0}, "rev-vdW-DF2 against r²SCAN+rVV10": {"on_each_member's_sign": {"agree": 2, "disagree": 0}, "on_each_pair's_order": {"agree": 1, "disagree": 0}, "mean_difference": -0.205, "mean_absolute_difference_as_percent_of_the_mean_size": 8.1, "mean_absolute_difference_in_changes_between_members_as_percent_of_their_mean_size": 3.0}, "RPBE against r²SCAN+rVV10": {"on_each_member's_sign": {"agree": 2, "disagree": 0}, "on_each_pair's_order": {"agree": 1, "disagree": 0}, "mean_difference": -0.58, "mean_absolute_difference_as_percent_of_the_mean_size": 22.8, "mean_absolute_difference_in_changes_between_members_as_percent_of_their_mean_size": 0.0}}}]}